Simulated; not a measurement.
{"step": "Si3H8* → SiH3SiH2SiH2* + H*", "face": "δ-Ni₂Si(100)", "about": "Part of a network of reactions for the thermal atomic layer deposition of Ni2Si on itself. The slab was cut from the crystal at rev-vdW-DF2's lattice (a = 5.016, b = 3.715, c = 7.040 Å), and is 6.9 Å thick, with its lowest 44% of atoms held and Ni outermost. In rev-vdW-DF2 it had the lowest surface energy, by only 1 to 3%, of 57 endings of 9 low-index faces that aren't polar, each in its smallest cell, at chemical potentials midway between those of the film's equilibria with its two neighbouring solids. In rev-vdW-DF2's tests of this slab with Cl, CO and an adatom, a finer k-mesh than the energies' moved an energy of adsorption by up to 0.007 eV (0.5%), a wider cell (where the site was the same) by 0.009 eV (0.7%), and more held layers by 0.07 eV (5.0%), where the percentages are of those energies' mean size. The film is taken to be this form of the crystal, though it may grow in another, or be amorphous.", "method": "Plane-wave PAW DFT in our DFT code. rev-vdW-DF2 made the structures and vibrations, from starts that learned potentials proposed, and r²SCAN+rVV10, optB88-vdW and RPBE are single points on those structures. optB88-vdW is close kin to rev-vdW-DF2, so their agreement shows little, and RPBE has no dispersion, so it binds large fragments too weakly. A star marks what is adsorbed. Each fragment is alone in its cell on a clean face, where a film that grows is crowded and rough. Energies are electronic, with no zero-point energy unless they say so. The slab is Ni48Si24, with its lowest 32 atoms held, in a cell of 1.05 nm² by 25 Å, with a dipole correction. Its k-mesh is 2×2 shifted for structures and 3×3 for energies, which are extrapolated from a Gaussian smearing of 0.2 eV. Each energy had a search for lower electronic states. rev-vdW-DF2's also tested for a magnet, and the other methods have spin only where it found one. Wavenumbers are with the slab held still, so by the reduced mass the stretch of a bond to one of its atoms is too low, by up to about half where that atom is much the lighter. Reactants and products are each at their lowest found, and apart, from runs that aren't among those timed here. For a metal complex that any cycle doses, a whole silane, H2, O2, O3 and N2O, that is only among the forms in which it lands from the gas. Free molecules and solids were relaxed in rev-vdW-DF2 too, in cells and meshes of their own, and each method has one cutoff for them and the slab. Atoms count as bonded within 1.22 times the sum of their covalent radii plus 0.1 Å, and hollows of different stacking aren't told apart.", "search": "The learned potential PET-MAD began 18 scans and 40 guesses with the bonds half made, and refined the lowest, which it also tried at 24 other places. Another learned potential climbed from 32 copies of the lowest tops. DFT tried 2 of the lowest paths, and a lower one may exist. Moves between sites and conformers are taken to be faster than the step. One calculator jumped between all these structures, which is the likely cause of any warning on its trajectory's energy.", "known_errors": ["Against 15 barriers of small molecules on Ru, Rh, Ir and NiAl, derived from measurements (three are those of functionals that match molecular beams, one of them RPBE), the mean absolute error was 0.41 eV (46% of the mean size) in rev-vdW-DF2, 0.50 (55%) in r²SCAN+rVV10, 0.35 (39%) in optB88-vdW and 0.16 (18%) in RPBE. On average rev-vdW-DF2 put the 7 from the gas 0.56 eV (77%) too low, the 5 splittings on the surface 0.29 eV (31%) too low and the 3 recombinations 0.28 eV (22%) too high. In rev-vdW-DF2, 29 differences between them of over 0.2 eV (0.87 on average) were 58% off, and 86% had the right sign. So rev-vdW-DF2 missed our pass mark (0.2 eV and 25%, with differences under 50% off and 85% right in sign). RPBE met it. Trends between faces are barely tested. No measured case had a halogen, a precursor or a large ligand, or was on Mo or a silicide.", "A random 162 steps were searched again on PET-MAD alone, about three times as hard and from another seed. In rev-vdW-DF2 its top was over 0.1 eV lower (about 14% of a typical barrier) in 24, and that much higher in 11. Only 10 of the lower ones were converged saddles that lead to the products, and those were at most 0.5 eV lower.", "As a test of the program alone, VASP made r²SCAN+rVV10 single points on the same structures for 1099 steps of smaller fragments without spin. Its barriers differed from our DFT code's by a mean 0.004 eV (0.6% of their mean size), and by at most 0.03."], "outcome": "The top is a saddle that was converged on DFT's forces, with a negative curvature along its mode. DFT relaxations from its two sides gave the structures before and after it. Those could stop at 0.05 eV/Å, so either may be a shelf and no true minimum.", "top_above_the_reactants_eV": {"rev-vdW-DF2": 0.02, "r²SCAN+rVV10": 0.02, "optB88-vdW": 0.03, "RPBE": 0.03, "range": "0.01 eV, of values near zero (0.01 eV without RPBE)"}, "top_above_the_free_molecule_eV": {"rev-vdW-DF2": -3.47, "r²SCAN+rVV10": -3.92, "optB88-vdW": -3.18, "RPBE": -2.19, "range": "1.73 eV, 54% of their mean size (0.74 eV without RPBE)", "signs": "agree"}, "reaction_energy_eV": {"rev-vdW-DF2": -0.68, "r²SCAN+rVV10": -0.74, "optB88-vdW": -0.48, "RPBE": -0.65, "range": "0.26 eV, 41% of their mean size (0.26 eV without RPBE)", "signs": "agree"}, "rates": {"about": "By transition-state theory, at kT/h over the highest in free energy of the top and the two sides, with no tunnelling, diffusion or count of equivalent paths. Where two fragments meet, a constant is per site, and is to be multiplied by both coverages. The adsorbate's atoms vibrate harmonically on a rigid slab, with imaginary modes and those under 50 cm⁻¹ raised to that, which understates the entropy of what is loosely bound.", "°C": [200, 300, 400], "forward": {"rev-vdW-DF2_zero_point_change_to_the_top_eV": -0.04, "rev-vdW-DF2_prefactor_over_the_top_at_300_°C_per_s": "8.6e+12", "log10_rate_constant_per_s": {"rev-vdW-DF2": [13.0, 13.1, 13.1], "r²SCAN+rVV10": [13.0, 13.1, 13.1], "optB88-vdW": [12.9, 13.0, 13.0], "RPBE": [13.0, 13.0, 13.0], "range": [0.1, 0.1, 0.1], "range_without_RPBE": [0.1, 0.1, 0.1]}}, "backward": {"rev-vdW-DF2_zero_point_change_to_the_top_eV": 0.0, "rev-vdW-DF2_prefactor_over_the_top_at_300_°C_per_s": "2.7e+13", "log10_rate_constant_per_s": {"rev-vdW-DF2": [5.8, 7.3, 8.2], "r²SCAN+rVV10": [5.2, 6.7, 7.8], "optB88-vdW": [7.9, 8.9, 9.6], "RPBE": [6.1, 7.5, 8.4], "range": [2.7, 2.2, 1.8], "range_without_RPBE": [2.7, 2.2, 1.8]}}, "from_the_gas": {"about": "Of an ideal gas that is trapped at every collision, and then either leaves or takes this step, on 15 sites a nm².", "collisions_per_site_and_s_at_10_Pa": [8400.0, 7600.0, 7000.0], "log10_chance_per_collision": {"rev-vdW-DF2": [0.0, 0.0, 0.0], "r²SCAN+rVV10": [0.0, 0.0, 0.0], "optB88-vdW": [0.0, 0.0, 0.0], "RPBE": [0.0, 0.0, 0.0], "range": [0.0, 0.0, 0.0], "range_without_RPBE": [0.0, 0.0, 0.0]}}}, "in_rev-vdW-DF2": {"apart": {"Si3H8*": "Si to 1 Ni and 1 Si; Si to 2 Ni (×2); H to 1 Ni (×3)", "H*": "H to 2 Ni", "SiH3SiH2SiH2*": "Si to 3 Ni and 2 Si; H to 1 Ni (×4); Si to 2 Ni (×2)"}, "along_the_path": {"before": {"eV_against_the_top_on_the_structures_mesh": -0.03, "parting_Si8–H11_Å": 1.77, "bonded": "Si to 1 Ni and 1 Si; Si to 2 Ni (×2); H to 1 Ni (×3)"}, "top": {"eV_against_the_top_on_the_structures_mesh": 0.0, "parting_Si8–H11_Å": 2.1, "bonded": "Si to 1 Ni and 1 Si; Si to 2 Ni (×2); H to 1 Ni (×3)"}, "after": {"eV_against_the_top_on_the_structures_mesh": -0.02, "parting_Si8–H11_Å": 2.45, "bonded": "Si to 1 Ni and 1 Si; Si to 2 Ni (×2); H to 1 Ni (×2); H to 1 Ni and 1 Si"}}, "at_the_top": {"bonds_to_the_slab_Å": {"Si1–Ni(s)": [2.29], "Si1–Si(s)": [2.89], "Si5–Ni(s)": [2.28, 2.34], "H6–Ni(s)": [1.59], "Si8–Ni(s)": [2.29, 2.31], "H10–Ni(s)": [1.59], "H11–Ni(s)": [1.53]}, "own_bonds_Å": {"Si1–H2": 1.52, "Si1–H3": 1.5, "Si1–H4": 1.5, "Si1–Si5": 2.88, "Si5–H6": 1.71, "Si5–H7": 1.5, "Si5–Si8": 2.37, "Si8–H9": 1.5, "Si8–H10": 1.71}, "bader_charge_e": 0.2, "bader_charges_e": {"Si1": 2.0, "Si5": 1.21, "Si8": 1.29}, "work_function_eV": {"clean": 4.95, "with_it": 4.96}, "d_band_centre_of_the_bonded_atoms_when_clean_eV": -1.48, "largest_move_of_a_slab_atom_Å": 0.39, "wavenumbers_cm-1": "395i 52 98 146 188 200 228 260 287 314 406 414 438 446 455 490 608 626 648 677 859 886 914 1079 1090 1507 1572 1723 1970 2072 2094 2110 2117", "structure_Å": "Si1 0.00 0.00 2.03; H2 -1.03 -1.10 1.81; H3 -0.68 0.89 3.04; H4 1.14 -0.68 2.72; Si5 1.25 2.58 1.68; H6 2.59 3.49 1.15; H7 1.85 2.19 3.00; Si8 -0.46 4.21 1.67; H9 -0.77 4.97 2.92; H10 -1.89 3.27 1.63; H11 0.52 5.91 0.93; Si(s) -0.80 -0.58 -0.68; Ni(s) 0.69 1.02 0.11; Ni(s) 2.44 2.88 -0.31; Ni(s) -0.20 5.37 -0.31; Ni(s) -1.96 3.55 0.07"}}, "doubts": ["Some of these results are doubtful; see the notes after them."], "notes_on_the_results": {"doubts": ["On PET-MAD the molecule broke as it landed in 71 of 112 tries, so it probably also has a faster way to split than this one."]}, "run_times": ["a search for a fragment's poses with the learned potential PET-MAD (83 atoms): 1,081 s on 16 vCPUs (AMD EPYC).", "a search for a step's saddles with the learned potential PET-MAD (83 atoms): 940 s on 16 vCPUs (AMD EPYC).", "rev-vdW-DF2 search for a saddle and its ends in our DFT code, with the learned potential PET-MAD choosing the steps (83 atoms): 293 s on 16 vCPUs (AMD EPYC).", "rev-vdW-DF2 relaxation of a slab in our DFT code (72 atoms): 23 s on 16 vCPUs (AMD EPYC).", "rev-vdW-DF2 single point on a slab in our DFT code, with a search for lower electronic states, 3 runs (72 to 83 atoms): 17 to 233 s each on 16 vCPUs (AMD EPYC).", "r²SCAN+rVV10 single point on a slab in our DFT code, with a search for lower electronic states, 2 runs (72 to 83 atoms): 100 to 164 s each on 16 vCPUs (AMD EPYC, Intel Xeon).", "optB88-vdW single point on a slab in our DFT code, with a search for lower electronic states, 2 runs (72 to 83 atoms): 37 to 93 s each on 16 vCPUs (AMD EPYC).", "RPBE single point on a slab in our DFT code, with a search for lower electronic states, 2 runs (72 to 83 atoms): 30 to 84 s each on 16 vCPUs (AMD EPYC, Intel Xeon).", "searches for saddles and their ends with a learned potential, and not DFT (83 atoms): 32 s on one shared H100.", "rev-vdW-DF2 force constants of an adsorbate by finite differences in our DFT code, 2 runs (83 atoms): 855 to 896 s each on 16 vCPUs (Intel Xeon)."]}